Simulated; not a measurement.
{"subject": "A step of wet etching: the Si–O bond of Si(OH)₂F–OSiH₃, attacked in water by HF₂⁻, with 6 further water molecules", "context": "The cluster is a free molecule that stands for one site of SiO₂, with no lattice to hold it. The etchant is met in buffered and dilute HF. Clusters and etchants are crossed systematically, so this needn't be a workable etch, and one step's rate isn't a film's etch rate.", "cluster_smiles": "O[Si:1](O)(F)[O:2][SiH3]", "etchant_smiles": "[F-:3].F", "numbered_atoms": "1 is the centre, 2 leaves it, and 3 or an atom like it attacks. Protons on N, O, S and halogens are free to move, so the names are of the starting forms.", "total_charge": -1, "method": {"search": "A learned potential (OrbMol-v2), with a correction for the solvent that we fitted to DFT, searched at random for the complexes, intermediates and saddles, with protons passing directly or by way of the other molecules. It kept only paths on which the named etchant breaks the named bond, though a water may bind the centre too, and which leave the cluster's other bonds whole. So an attack by another of the molecules, on another bond or on a capping group may be faster. Most of that search ran on a quicker network that we taught to copy the potential, which then refined the lowest. All structures are closed shells, so no path by way of radicals, or of the solid's own electrons and holes, was searched.", "structures_and_vibrations": "B3LYP-D4 in PySCF, in a C-PCM continuum of water with SMD's radii (but at least 2 Å for metals), then converged the lowest candidates, followed each saddle downhill to both its ends by relaxations in short steps, and gave the vibrations, by differences of its forces. Its basis is def2-SVP on H to F, and def2-TZVP on heavier atoms without the main groups' f functions, with diffuse functions on N, chalcogens and halogens. Every structure, vibration and energy here is from DFT or beyond. ", "energies": "Final energies are single points by PySCF, in the def2-TZVPD basis with density fitting, in SMD's continuum of water at 25 °C, with SMD18's radii for Br and I and at least 2 Å for each metal. Elements past Kr have def2's scalar-relativistic core potentials, and there is no other relativity, no spin–orbit coupling and no counterpoise correction. The second continuum is C-PCM, with 1.2 times the van der Waals radii (1.32 Å for H, and at least 2.4 Å for metals) and no surface tensions. The values in a vacuum are on the same structures. There most ions with two or more negative charges don't bind their last electrons, which only the basis holds in. CCSD(T) is a composite estimate of its basis limit in a vacuum, with ωB97M-V's solvation energy added: Hartree–Fock in quadruple zeta, MP2's correlation extrapolated from triple and quadruple zeta (both by PySCF), and Psi4's DLPNO-CCSD(T) less its local MP2 in triple zeta, with its normal cut-offs, but for a tight one on pairs and looser ones on triples. The bases are jun-cc-pV(n+d)Z for H, B to F and Al to Cl, cc-pwCVnZ for the d block, and aug-cc-pwCVnZ less its highest diffuse shell for the heavier p block, with core potentials from Cu on. The d block's outer cores and the heavier p block's d shells are correlated, and other cores are frozen. On 14 small reactions of ours, the local approximation was 0.014 eV (0.6% of their mean size) from canonical CCSD(T) on average, and at most 0.04 eV (3%), and bound every complex a little too weakly.", "charges_and_bond_orders": "Charges, Wiberg's bond orders (both in intrinsic atomic orbitals) and frontier levels are ωB97M-V's in SMD. Atoms are numbered by their lines in that point's own structure, and angles are in degrees.", "free_energies": "A free energy adds to each method's energy the zero-point and thermal terms of a rigid rotor and harmonic oscillator, with Grimme's free-rotor entropy for soft modes, at 1 mol/L. Each state is the lowest arrangement that was found for it, with no symmetry number or entropy of conformers, so values are for one bond. Changes of conformer and of hydrogen bonds, the moves of protons away from an intermediate's centre or within the reactants' and products' complexes, and a metal's uptake of water are all taken to be fast.", "barriers_and_rates": "The barrier is the largest rise in free energy along the path, from the separate reactants, their complex, or any intermediate that is reached before that rise's top. B3LYP-D4, with estimated thermal terms, judges which minima off the path are so reached. But where such a minimum seemed deep enough to raise the barrier, and its way in lay within about 30 kJ/mol of that top, ωB97M-V at 25 °C settles it for all methods. Every method's barrier is along the path that is lowest by ωB97M-V, which needn't be its own lowest. Rates are Eyring's, with no tunnelling or recrossing. The continuum is that of pure water at 25 °C at every temperature, which is a rough stand-in for a hot or concentrated bath, and its own entropy is counted in the energy. Bringing molecules together costs a gas's entropy here, so a barrier from the separate reactants probably grows too fast with temperature, by roughly 15 kJ/mol in 100 K, and these rates give no reliable activation energy."}, "known_errors": "These calculations missed their check against measurements, in every method. On 31 measured rates of molecules in water, ωB97M-V's barriers are 13 kJ/mol (17%) off on average, which is over a hundredfold in rate. It orders 49 of 53 clearly different pairs of molecules' rates rightly, but its differences are about as far off as the measured ones are large. Against 19 etch rates of Si, Ge and their compounds, each taken as one site's barrier, it's 27 kJ/mol (30%) off, and orders only 16 of 21 clear pairs rightly, so it doesn't predict selectivities. Its 22 activation energies are 30 kJ/mol (51%) too low on average. No molecule tested an oxidation, fluoride's attack on Si, or any bond of Si or Ge but Si–O, and nothing tested HfO₂, ZrO₂, a low-k film or any III–V compound but AlN. For Si–O bonds, ωB97M-V's barriers are 13 kJ/mol (19%) too high on average for four methylsiloxanes with H₃O⁺ and OH⁻, but 30 (30%) too low against six etch rates of silica. In our own tests, three new searches in place of the one, with an earlier and less thorough way of following them up, moved 102 barriers by 4 kJ/mol (6%) on average, 13 of them by over 10, and by at most 26. Converging and vibrating the structures again in a triple-zeta basis on every atom moved 21 smaller cases' barriers by 1.2 kJ/mol (1.4%) on average, and by at most 4. The forces leave out the grid's response. Adding it, on a finer grid, moved 34 structures' free energies by 0.3 kJ/mol on average (0.4% of a typical barrier), and by at most 3.", "separate_reactants": {"about": "The zero of every level is the cluster alone at 1 mol/L, and the etchant together with its waters at 1 mol/L, each in the continuum.", "cluster": {"centre": "Si2", "centre's_charge": 2.03, "centre's_neighbours": [{"atoms": "Si2–O5", "group": "O(Si), which leaves", "length_ang": 1.601, "bond_order": 0.75, "charge": -1.02, "hydrogen_bonds_accepted": 0}, {"atoms": "Si2–O1", "group": "OH", "length_ang": 1.622, "bond_order": 0.77, "charge": -0.91, "hydrogen_bonds_accepted": 0, "angle_from_the_leaving_atom": 113}, {"atoms": "Si2–O3", "group": "OH", "length_ang": 1.62, "bond_order": 0.77, "charge": -0.91, "hydrogen_bonds_accepted": 0, "angle_from_the_leaving_atom": 109}, {"atoms": "Si2–F4", "group": "F", "length_ang": 1.611, "bond_order": 0.62, "charge": -0.59, "hydrogen_bonds_accepted": 0, "angle_from_the_leaving_atom": 107}], "highest_filled_eV": -11.373, "lowest_empty_eV": 0.613, "imaginary_modes_counted_as_real_per_cm": ["38i"]}, "etchant_with_its_waters": {"molecules": "HF₂⁻ + 6 H₂O", "highest_filled_eV": -11.17}}, "mechanism": "associative: the centre takes a new group, and the bond breaks afterwards", "lowest_path_found": [{"point": "the reactants' complex", "molecules": "Si₂H₅O₃F + 2 F⁻ + H₃O⁺ + 5 H₂O", "free_energy_at_25_C_kJ_per_mol": {"PBE0-D3(BJ)": 7.0, "r²SCAN-D4": 6.8, "LC-ωPBE-D3(BJ)": 13.4, "ωB97M-V in C-PCM": 23.5}, "energy_without_thermal_terms_by_ωB97M-V_kJ_per_mol": -44.1, "centre": "Si2", "centre's_charge": 1.99, "centre's_neighbours": [{"atoms": "Si2–O5", "group": "O(Si), which leaves", "length_ang": 1.611, "bond_order": 0.74, "charge": -1.02, "hydrogen_bonds_accepted": 0}, {"atoms": "Si2–O1", "group": "OH", "length_ang": 1.613, "bond_order": 0.79, "charge": -0.92, "hydrogen_bonds_accepted": 1, "angle_from_the_leaving_atom": 113}, {"atoms": "Si2–O3", "group": "OH", "length_ang": 1.62, "bond_order": 0.77, "charge": -0.92, "hydrogen_bonds_accepted": 1, "angle_from_the_leaving_atom": 108}, {"atoms": "Si2–F4", "group": "F", "length_ang": 1.612, "bond_order": 0.62, "charge": -0.59, "hydrogen_bonds_accepted": 0, "angle_from_the_leaving_atom": 107}]}, {"point": "saddle 1", "what": "Between the two ends of its descents, Si2–F8 forms.", "unstable_mode_per_cm": "178i", "that_mode_mostly_changes": ["Si2–F8"], "free_energy_at_25_C_kJ_per_mol": {"ωB97M-V": 37.1, "PBE0-D3(BJ)": 37.5, "r²SCAN-D4": 29.7, "LC-ωPBE-D3(BJ)": 38.5, "ωB97M-V in C-PCM": 42.9}, "energy_without_thermal_terms_by_ωB97M-V_kJ_per_mol": -31.4, "centre": "Si2", "centre's_charge": 1.96, "centre's_neighbours": [{"atoms": "Si2–O5", "group": "O(Si), which leaves", "length_ang": 1.625, "bond_order": 0.73, "charge": -1.01, "hydrogen_bonds_accepted": 0}, {"atoms": "Si2–O1", "group": "OH", "length_ang": 1.628, "bond_order": 0.77, "charge": -0.9, "hydrogen_bonds_accepted": 1, "angle_from_the_leaving_atom": 118}, {"atoms": "Si2–O3", "group": "OH", "length_ang": 1.65, "bond_order": 0.72, "charge": -0.89, "hydrogen_bonds_accepted": 1, "angle_from_the_leaving_atom": 117}, {"atoms": "Si2–F4", "group": "F", "length_ang": 1.638, "bond_order": 0.57, "charge": -0.62, "hydrogen_bonds_accepted": 0, "angle_from_the_leaving_atom": 100}, {"atoms": "Si2–F8", "group": "F", "length_ang": 2.292, "bond_order": 0.17, "charge": -0.65, "hydrogen_bonds_accepted": 2, "angle_from_the_leaving_atom": 82}]}, {"point": "intermediate 1", "what": "an adduct", "molecules": "Si₂H₅O₃F₂⁻ + F⁻ + H₃O⁺ + 5 H₂O", "free_energy_at_25_C_kJ_per_mol": {"ωB97M-V": 13.5, "PBE0-D3(BJ)": 11.5, "r²SCAN-D4": 4.0, "LC-ωPBE-D3(BJ)": 13.5, "ωB97M-V in C-PCM": 16.4}, "energy_without_thermal_terms_by_ωB97M-V_kJ_per_mol": -60.0, "centre": "Si2", "centre's_charge": 1.94, "centre's_neighbours": [{"atoms": "Si2–O5", "group": "O(Si), which leaves", "length_ang": 1.662, "bond_order": 0.68, "charge": -1.02, "hydrogen_bonds_accepted": 0}, {"atoms": "Si2–O1", "group": "OH", "length_ang": 1.674, "bond_order": 0.68, "charge": -0.87, "hydrogen_bonds_accepted": 1, "angle_from_the_leaving_atom": 119}, {"atoms": "Si2–O3", "group": "OH", "length_ang": 1.683, "bond_order": 0.68, "charge": -0.88, "hydrogen_bonds_accepted": 1, "angle_from_the_leaving_atom": 119}, {"atoms": "Si2–F4", "group": "F", "length_ang": 1.77, "bond_order": 0.44, "charge": -0.63, "hydrogen_bonds_accepted": 1, "angle_from_the_leaving_atom": 90}, {"atoms": "Si2–F8", "group": "F", "length_ang": 1.691, "bond_order": 0.5, "charge": -0.65, "hydrogen_bonds_accepted": 0, "angle_from_the_leaving_atom": 92}]}, {"point": "saddle 2", "what": "Between the two ends of its descents, H20 moves from F8 to O5.", "unstable_mode_per_cm": "80i", "that_mode_mostly_changes": ["O5–H20", "F8–H20"], "free_energy_at_25_C_kJ_per_mol": {"ωB97M-V": 26.5, "PBE0-D3(BJ)": 31.0, "r²SCAN-D4": 22.9, "LC-ωPBE-D3(BJ)": 29.6, "ωB97M-V in C-PCM": 28.1}, "energy_without_thermal_terms_by_ωB97M-V_kJ_per_mol": -35.5, "note": "By ωB97M-V, with the thermal terms, it lies under a neighbouring minimum, and so is no barrier from that side.", "centre": "Si2", "centre's_charge": 1.95, "centre's_neighbours": [{"atoms": "Si2–O5", "group": "O(Si), which leaves", "length_ang": 1.851, "bond_order": 0.44, "charge": -0.93, "hydrogen_bonds_accepted": 1}, {"atoms": "Si2–O1", "group": "OH", "length_ang": 1.66, "bond_order": 0.72, "charge": -0.9, "hydrogen_bonds_accepted": 1, "angle_from_the_leaving_atom": 91}, {"atoms": "Si2–O3", "group": "OH", "length_ang": 1.657, "bond_order": 0.72, "charge": -0.91, "hydrogen_bonds_accepted": 1, "angle_from_the_leaving_atom": 91}, {"atoms": "Si2–F4", "group": "F", "length_ang": 1.65, "bond_order": 0.57, "charge": -0.59, "hydrogen_bonds_accepted": 0, "angle_from_the_leaving_atom": 86}, {"atoms": "Si2–F7", "group": "F", "length_ang": 1.687, "bond_order": 0.52, "charge": -0.65, "hydrogen_bonds_accepted": 0, "angle_from_the_leaving_atom": 176}], "other_changing_bonds": [{"atoms": "O5–H20", "length_ang": 1.247, "bond_order": 0.38}, {"atoms": "F8–H20", "length_ang": 1.107, "bond_order": 0.44}]}, {"point": "intermediate 2", "what": "an adduct", "molecules": "Si₂H₆O₃F₂ + F⁻ + 6 H₂O", "free_energy_at_25_C_kJ_per_mol": {"ωB97M-V": 28.0, "PBE0-D3(BJ)": 31.8, "r²SCAN-D4": 22.9, "LC-ωPBE-D3(BJ)": 32.5, "ωB97M-V in C-PCM": 29.9}, "energy_without_thermal_terms_by_ωB97M-V_kJ_per_mol": -45.5, "centre": "Si2", "centre's_charge": 1.96, "centre's_neighbours": [{"atoms": "Si2–O5", "group": "OH(Si), which leaves", "length_ang": 1.944, "bond_order": 0.37, "charge": -0.87, "hydrogen_bonds_accepted": 0}, {"atoms": "Si2–O1", "group": "OH", "length_ang": 1.646, "bond_order": 0.74, "charge": -0.9, "hydrogen_bonds_accepted": 1, "angle_from_the_leaving_atom": 90}, {"atoms": "Si2–O3", "group": "OH", "length_ang": 1.646, "bond_order": 0.74, "charge": -0.91, "hydrogen_bonds_accepted": 1, "angle_from_the_leaving_atom": 90}, {"atoms": "Si2–F4", "group": "F", "length_ang": 1.639, "bond_order": 0.58, "charge": -0.58, "hydrogen_bonds_accepted": 0, "angle_from_the_leaving_atom": 83}, {"atoms": "Si2–F7", "group": "F", "length_ang": 1.67, "bond_order": 0.54, "charge": -0.64, "hydrogen_bonds_accepted": 0, "angle_from_the_leaving_atom": 175}]}, {"point": "saddle 3", "what": "Between the two ends of its descents, Si2–O5 breaks.", "unstable_mode_per_cm": "150i", "that_mode_mostly_changes": ["Si2–O5"], "free_energy_at_25_C_kJ_per_mol": {"ωB97M-V": 30.5, "PBE0-D3(BJ)": 35.1, "r²SCAN-D4": 25.7, "LC-ωPBE-D3(BJ)": 37.6, "ωB97M-V in C-PCM": 31.4}, "energy_without_thermal_terms_by_ωB97M-V_kJ_per_mol": -41.4, "centre": "Si2", "centre's_charge": 1.98, "centre's_neighbours": [{"atoms": "Si2–O5", "group": "OH(Si), which leaves", "length_ang": 2.215, "bond_order": 0.23, "charge": -0.88, "hydrogen_bonds_accepted": 0}, {"atoms": "Si2–O1", "group": "OH", "length_ang": 1.627, "bond_order": 0.77, "charge": -0.9, "hydrogen_bonds_accepted": 1, "angle_from_the_leaving_atom": 86}, {"atoms": "Si2–O3", "group": "OH", "length_ang": 1.627, "bond_order": 0.77, "charge": -0.91, "hydrogen_bonds_accepted": 1, "angle_from_the_leaving_atom": 86}, {"atoms": "Si2–F4", "group": "F", "length_ang": 1.621, "bond_order": 0.6, "charge": -0.58, "hydrogen_bonds_accepted": 0, "angle_from_the_leaving_atom": 79}, {"atoms": "Si2–F7", "group": "F", "length_ang": 1.643, "bond_order": 0.57, "charge": -0.62, "hydrogen_bonds_accepted": 0, "angle_from_the_leaving_atom": 174}], "other_imaginary_modes_counted_as_real_per_cm": ["12i"]}, {"point": "the products' complex", "molecules": "SiH₂O₂F₂ + SiH₄O + F⁻ + 6 H₂O", "free_energy_at_25_C_kJ_per_mol": {"ωB97M-V": 12.2, "PBE0-D3(BJ)": 5.5, "r²SCAN-D4": 4.5, "LC-ωPBE-D3(BJ)": 13.4, "ωB97M-V in C-PCM": 15.0}, "energy_without_thermal_terms_by_ωB97M-V_kJ_per_mol": -46.8, "centre": "Si2", "centre's_charge": 2.04, "centre's_neighbours": [{"atoms": "Si2–O5", "group": "OH(Si), which leaves", "length_ang": 3.871, "bond_order": 0, "charge": -0.91, "hydrogen_bonds_accepted": 1}, {"atoms": "Si2–O1", "group": "OH", "length_ang": 1.603, "bond_order": 0.82, "charge": -0.93, "hydrogen_bonds_accepted": 1}, {"atoms": "Si2–O3", "group": "OH", "length_ang": 1.605, "bond_order": 0.81, "charge": -0.93, "hydrogen_bonds_accepted": 1}, {"atoms": "Si2–F4", "group": "F", "length_ang": 1.6, "bond_order": 0.64, "charge": -0.58, "hydrogen_bonds_accepted": 0}, {"atoms": "Si2–F7", "group": "F", "length_ang": 1.607, "bond_order": 0.63, "charge": -0.58, "hydrogen_bonds_accepted": 0}]}], "barrier": {"at_25_C_kJ_per_mol": {"ωB97M-V": 37.1, "PBE0-D3(BJ)": 37.5, "r²SCAN-D4": 29.7, "LC-ωPBE-D3(BJ)": 38.5, "ωB97M-V in C-PCM": 42.9}, "range_over_the_methods_kJ_per_mol": 13.2, "that_range_as_percent_of_ωB97M-V's_barrier": 36, "by_ωB97M-V_it_runs": "from the separate reactants to saddle 1", "its_parts_by_ωB97M-V_kJ_per_mol": {"energy_in_a_vacuum": -42.1, "the_continuum": 10.7, "zero_point_energy": 11.3, "thermal_enthalpy": -2.4, "minus_T_times_entropy": 59.6}, "the_same_rise_by_the_structures'_B3LYP-D4_kJ_per_mol": 31.2}, "rates": [{"celsius": 25, "barrier_by_ωB97M-V_kJ_per_mol": 37.1, "log10_of_the_rate_per_second_with_1_mol_per_L_of_etchant": {"ωB97M-V": 6.3, "PBE0-D3(BJ)": 6.2, "r²SCAN-D4": 7.6, "LC-ωPBE-D3(BJ)": 6.1, "ωB97M-V in C-PCM": 5.3}, "log10_of_the_dilute_rate_constant_from_the_separate_reactants_by_ωB97M-V_L_per_mol_s": 6.3}, {"celsius": 80, "barrier_by_ωB97M-V_kJ_per_mol": 48.4, "log10_of_the_rate_per_second_with_1_mol_per_L_of_etchant": {"ωB97M-V": 5.7, "PBE0-D3(BJ)": 5.6, "r²SCAN-D4": 6.8, "LC-ωPBE-D3(BJ)": 5.5, "ωB97M-V in C-PCM": 4.8}}], "another_path": {"mechanism": "associative: the centre takes a new group, and the bond breaks afterwards", "points": ["the reactants' complex", "saddle 1", "intermediate 1", {"point": "saddle 4", "what": "Between the two ends of its descents, Si2–O5 breaks and H20 moves from F8 to O5.", "unstable_mode_per_cm": "146i", "that_mode_mostly_changes": ["Si2–O5"], "free_energy_at_25_C_kJ_per_mol": {"ωB97M-V": 40.1, "PBE0-D3(BJ)": 43.4, "r²SCAN-D4": 35.7, "LC-ωPBE-D3(BJ)": 45.7, "ωB97M-V in C-PCM": 38.5}, "energy_without_thermal_terms_by_ωB97M-V_kJ_per_mol": -28.5, "centre": "Si2", "centre's_charge": 1.99, "centre's_neighbours": [{"atoms": "Si2–O5", "group": "OH(Si), which leaves", "length_ang": 2.234, "bond_order": 0.23, "charge": -0.89, "hydrogen_bonds_accepted": 0}, {"atoms": "Si2–O1", "group": "OH", "length_ang": 1.627, "bond_order": 0.77, "charge": -0.9, "hydrogen_bonds_accepted": 1, "angle_from_the_leaving_atom": 85}, {"atoms": "Si2–O3", "group": "OH", "length_ang": 1.624, "bond_order": 0.78, "charge": -0.91, "hydrogen_bonds_accepted": 1, "angle_from_the_leaving_atom": 86}, {"atoms": "Si2–F4", "group": "F", "length_ang": 1.619, "bond_order": 0.6, "charge": -0.58, "hydrogen_bonds_accepted": 0, "angle_from_the_leaving_atom": 79}, {"atoms": "Si2–F7", "group": "F", "length_ang": 1.643, "bond_order": 0.57, "charge": -0.62, "hydrogen_bonds_accepted": 0, "angle_from_the_leaving_atom": 175}], "other_changing_bonds": [{"atoms": "O5–H20", "length_ang": 1.037, "bond_order": 0.63}, {"atoms": "F8–H20", "length_ang": 1.421, "bond_order": 0.2}]}, "the products' complex"], "barrier_at_25_C_kJ_per_mol": {"ωB97M-V": 40.1, "PBE0-D3(BJ)": 43.4, "r²SCAN-D4": 35.7, "LC-ωPBE-D3(BJ)": 45.7, "ωB97M-V in C-PCM": 42.9}}, "net_reaction": {"about": "That bond's reaction with the neutral reagent, between separate molecules in the continuum with no explicit water, each at 1 mol/L but for water, which is pure. Against eight measured equilibria, ωB97M-V's net reactions are 28 kJ/mol (109%) too favourable for the four in which HF replaces a borate's OH, and 6 (47%) off on average for the rest. Against the NBS tables (Wagman et al., J. Phys. Chem. Ref. Data 11, Suppl. 2, 1982), ωB97M-V in SMD hydrates a lone HF 14 kJ/mol (43%) too weakly, and a water 4 kJ/mol (16%) too strongly, which by itself makes the side with HF too high.", "smiles": "F + O[Si](O)(F)O[SiH3] >> O[SiH3] + O[Si](O)(F)F", "free_energy_at_25_C_kJ_per_mol": {"ωB97M-V": -25.3, "PBE0-D3(BJ)": -23.9, "r²SCAN-D4": -28.9, "LC-ωPBE-D3(BJ)": -22.0, "CCSD(T)": -24.2, "ωB97M-V in C-PCM": -21.9}, "energy_without_thermal_terms_by_ωB97M-V_kJ_per_mol": -19.7}, "starts_in_the_search": 9710, "series": ["Si–OSiH₃, with OH or F on the centre, in which what changes is the number of F groups on the centre", "Si(OH)₂F–OSiH₃ with each etchant"], "structures_ang": {"the separate cluster": ["O -0.941 -0.602 2.108", "Si -0.196 0.343 1.020", "O 1.367 0.497 1.417", "F -0.907 1.789 1.046", "O -0.298 -0.211 -0.478", "Si 0.208 -0.415 -2.037", "H -1.900 -0.738 2.070", "H 1.624 0.772 2.311", "H -0.472 0.583 -2.893", "H -0.159 -1.785 -2.459", "H 1.676 -0.231 -2.105"], "the reactants' complex": ["O 1.147 -1.475 0.886", "Si 0.891 -0.149 1.770", "O 0.555 1.192 0.928", "F 2.274 0.062 2.572", "O -0.269 -0.346 2.871", "Si -1.563 0.188 3.740", "F 2.315 -0.269 -2.737", "F -0.566 -2.173 -0.804", "O 3.463 -1.659 -0.760", "O -2.822 -1.198 0.141", "O -0.045 -0.824 -2.796", "O -0.938 1.580 -2.382", "O 1.682 1.840 -1.363", "O -2.138 1.463 0.086", "H 0.450 -1.777 0.212", "H 1.042 1.419 0.080", "H -1.735 1.647 3.547", "H -2.774 -0.529 3.280", "H -1.316 -0.108 5.170", "H -1.470 1.564 -1.546", "H 3.085 -1.159 -1.522", "H 2.732 -1.658 -0.110", "H -1.986 -1.620 -0.186", "H -2.946 -1.537 1.040", "H -0.268 -1.403 -1.966", "H 0.996 -0.628 -2.789", "H -0.063 1.919 -2.095", "H -0.483 0.087 -2.655", "H 2.030 1.068 -1.891", "H 2.387 2.505 -1.345", "H -1.242 1.460 0.481", "H -2.427 0.519 0.143"], "saddle 1": ["O 1.314 -0.376 1.256", "Si 0.135 0.543 1.901", "O -0.435 1.852 1.074", "F 1.073 1.388 2.945", "O -0.889 -0.168 2.944", "Si -2.389 -0.849 3.021", "F 1.463 -0.948 -2.507", "F -1.218 -0.472 0.354", "O 2.814 0.750 -0.925", "O 1.353 -2.516 -0.420", "O -0.747 -0.097 -2.061", "O -0.580 2.433 -2.613", "O 1.317 3.068 -0.791", "O -1.359 -3.121 -0.170", "H 1.151 -1.164 0.679", "H -1.100 1.616 0.409", "H -2.742 -0.904 4.461", "H -3.393 -0.021 2.314", "H -2.385 -2.225 2.481", "H -1.374 2.951 -2.413", "H 2.376 0.162 -1.586", "H 2.464 0.419 -0.074", "H 1.474 -2.009 -1.267", "H 2.179 -3.002 -0.278", "H -0.940 -0.237 -1.061", "H 0.228 -0.475 -2.273", "H 0.117 2.757 -1.978", "H -0.733 0.902 -2.254", "H 1.919 2.291 -0.905", "H 0.759 2.804 -0.030", "H -1.459 -2.177 0.086", "H -0.393 -3.174 -0.317"], "intermediate 1": ["O -0.809 -1.097 0.295", "Si -0.982 0.097 1.455", "O -0.424 1.669 1.230", "F 0.602 -0.331 2.121", "O -1.708 -0.296 2.897", "Si -1.178 -0.868 4.345", "F 0.932 -1.344 -2.849", "F -2.457 0.542 0.759", "O 2.030 0.843 -1.903", "O -0.067 2.565 -1.367", "O -1.358 -0.994 -2.208", "O -1.998 1.430 -2.828", "O 1.500 -2.410 -0.416", "O 2.904 -0.140 0.578", "H 0.048 -1.586 0.233", "H 0.466 1.816 1.583", "H -0.528 -2.195 4.206", "H -0.231 0.073 4.993", "H -2.371 -1.012 5.215", "H -2.863 1.688 -2.475", "H 2.725 1.155 -2.503", "H 1.654 0.024 -2.326", "H 0.707 2.003 -1.610", "H -0.259 2.305 -0.436", "H -1.261 -1.006 -1.192", "H -0.352 -1.143 -2.555", "H -1.324 1.928 -2.281", "H -1.651 -0.050 -2.467", "H 2.155 -1.769 -0.066", "H 1.349 -2.109 -1.342", "H 2.619 0.295 -0.257", "H 2.129 -0.087 1.171"], "saddle 2": ["O 1.594 -1.483 0.533", "Si 1.892 0.144 0.660", "O 0.731 1.211 1.172", "F 3.382 0.709 0.231", "O 1.419 0.412 -1.109", "Si 2.391 0.945 -2.356", "F 2.436 -0.062 2.243", "F -0.795 -0.100 -1.726", "O -1.190 -0.229 2.648", "O -0.871 2.610 -0.568", "O -3.347 2.238 0.613", "O 0.403 -2.594 -1.696", "O -2.676 -0.403 0.338", "O 0.280 -2.611 2.654", "H -0.138 -3.348 -1.415", "H 0.195 1.695 0.496", "H 2.879 2.319 -2.101", "H 3.535 0.030 -2.567", "H 1.532 0.945 -3.564", "H 0.242 0.144 -1.423", "H -0.739 -1.099 2.745", "H -0.510 0.347 2.234", "H -1.759 2.597 -0.137", "H -0.958 1.954 -1.280", "H -3.228 1.261 0.495", "H -4.089 2.477 0.037", "H -0.233 -1.869 -1.853", "H 1.219 -1.840 -0.307", "H -2.155 -0.419 1.180", "H -2.003 -0.337 -0.369", "H 0.797 -2.285 1.876", "H -0.237 -3.358 2.316"], "intermediate 2": ["O 1.340 -1.110 0.460", "Si 1.790 0.466 0.609", "O 0.746 1.633 1.118", "F 3.263 0.910 0.045", "O 1.242 0.784 -1.229", "Si 2.231 1.131 -2.548", "F 2.401 0.228 2.145", "F -1.105 0.580 -1.729", "O -1.344 0.444 2.624", "O -0.983 2.974 -0.514", "O -2.127 -2.784 0.469", "O -0.286 -2.036 -1.496", "O -2.810 -0.092 0.299", "O -0.227 -2.140 2.448", "H -0.937 -2.429 -0.866", "H 0.199 2.144 0.470", "H 2.881 2.446 -2.363", "H 3.240 0.064 -2.711", "H 1.326 1.167 -3.718", "H 0.201 0.690 -1.444", "H -0.988 -0.466 2.726", "H -0.608 0.938 2.205", "H -0.572 3.619 -1.110", "H -1.176 2.191 -1.079", "H -1.508 -2.732 1.228", "H -2.487 -1.866 0.409", "H -0.690 -1.176 -1.738", "H 0.826 -1.414 -0.335", "H -2.336 0.160 1.126", "H -2.200 0.166 -0.427", "H 0.244 -2.650 3.123", "H 0.458 -1.839 1.802"], "saddle 3": ["O 1.173 -1.410 0.224", "Si 2.011 -0.033 0.438", "O 1.319 1.311 1.040", "F 3.362 0.151 -0.439", "O 1.168 0.590 -1.513", "Si 2.032 0.972 -2.886", "F 2.784 -0.488 1.814", "F -1.299 0.890 -1.533", "O -0.868 0.537 2.773", "O -0.366 2.998 -0.201", "O -2.612 -2.328 0.713", "O -0.885 -1.782 -1.419", "O -2.758 0.449 0.707", "O -0.349 -2.209 2.390", "H -1.523 -2.106 -0.741", "H 0.771 1.933 0.489", "H 2.825 -0.199 -3.325", "H 1.053 1.340 -3.936", "H 2.934 2.116 -2.622", "H 0.153 0.714 -1.539", "H -0.705 -0.432 2.800", "H -0.090 0.890 2.295", "H 0.044 3.613 -0.827", "H -0.832 2.332 -0.761", "H -1.895 -2.441 1.373", "H -2.783 -1.355 0.728", "H -1.158 -0.849 -1.571", "H 0.461 -1.507 -0.476", "H -2.112 0.555 1.443", "H -2.237 0.626 -0.110", "H 0.072 -2.833 3.001", "H 0.307 -2.044 1.674"], "the products' complex": ["O 0.982 -1.763 1.345", "Si 2.108 -0.797 0.737", "O 1.740 0.752 0.534", "F 3.345 -0.842 1.751", "O -0.492 -0.788 -2.131", "Si 0.446 -1.368 -3.364", "F 2.675 -1.407 -0.637", "F 0.017 1.493 -1.125", "O 1.229 2.639 -3.211", "O 0.332 1.917 2.793", "O -0.643 -0.617 3.480", "O -1.244 -2.108 0.129", "O -2.687 -0.289 1.594", "O -1.698 2.107 0.843", "H -1.060 -1.678 -0.741", "H 1.052 1.060 -0.150", "H -0.301 -1.321 -4.647", "H 1.684 -0.562 -3.501", "H 0.784 -2.779 -3.064", "H -0.323 0.134 -1.771", "H 0.782 2.227 -2.434", "H 1.797 1.937 -3.561", "H 0.952 1.643 2.089", "H -0.002 1.058 3.146", "H -0.015 -1.105 2.914", "H -1.451 -0.555 2.923", "H -1.853 -1.489 0.600", "H 0.097 -1.930 0.850", "H -2.423 0.619 1.279", "H -3.650 -0.276 1.698", "H -1.045 2.170 1.577", "H -1.135 1.916 0.055"], "saddle 4": ["O 1.495 -0.894 0.484", "Si 1.811 0.685 0.717", "O 0.676 1.747 1.186", "F 3.115 1.280 -0.037", "O 1.000 0.953 -1.347", "Si 1.923 1.134 -2.718", "F 2.530 0.509 2.185", "F -1.436 0.951 -1.651", "O -1.407 0.352 2.595", "O -1.018 3.143 -0.326", "O -1.802 -2.772 0.215", "O 0.225 -2.145 -1.499", "O -2.840 -0.230 0.244", "O -0.095 -2.133 2.369", "H 0.717 -2.948 -1.729", "H 0.094 2.262 0.559", "H 2.573 2.465 -2.741", "H 2.960 0.078 -2.765", "H 1.025 1.005 -3.891", "H -0.027 0.900 -1.471", "H -0.987 -0.532 2.669", "H -0.702 0.914 2.213", "H -1.329 2.377 -0.879", "H -1.772 3.386 0.232", "H -1.262 -2.731 1.033", "H -2.254 -1.890 0.197", "H -0.536 -2.457 -0.941", "H 1.057 -1.245 -0.340", "H -2.390 0.036 1.079", "H -2.318 0.213 -0.474", "H 0.366 -2.640 3.054", "H 0.606 -1.771 1.778"]}, "run_times": ["search by a learned potential (OrbMol-v2) plus a model of solvation (32 atoms): 1,308 s on 32 vCPUs (AMD EPYC).", "convergence of saddles, with the descents to their ends, by B3LYP-D4 in C-PCM water, in PySCF, 4 runs (32 atoms): 813 to 2,134 s each on 16 vCPUs (AMD EPYC).", "relaxation of the lowest candidates by B3LYP-D4 in C-PCM water, in PySCF, 5 runs (32 atoms): 199 to 662 s each on 16 vCPUs (AMD EPYC, Intel Xeon).", "vibrations by B3LYP-D4 in C-PCM water, in PySCF, 8 runs (32 atoms): 732 to 1,167 s each on 32 vCPUs (AMD EPYC, Intel Xeon).", "def2-TZVPD single points in PySCF, in four functionals in SMD water, and in ωB97M-V also in C-PCM and a vacuum, 10 runs (32 atoms): 677 to 1,402 s each on 8 vCPUs (AMD EPYC, Intel Xeon).", "search by a learned potential (OrbMol-v2) plus a model of solvation, 2 runs (11 to 21 atoms): 97 to 1,103 s each on 16 vCPUs (AMD EPYC).", "relaxation of the lowest candidates by B3LYP-D4 in C-PCM water, in PySCF, 5 runs (2 to 21 atoms): 12 to 281 s each on 4 vCPUs (AMD EPYC).", "vibrations by B3LYP-D4 in C-PCM water, in PySCF, 4 runs (2 to 11 atoms): 7 to 245 s each on 4 vCPUs (AMD EPYC).", "vibrations by B3LYP-D4 in C-PCM water, in PySCF (21 atoms): 340 s on 16 vCPUs (AMD EPYC).", "search by a learned potential (OrbMol-v2) plus a model of solvation, 3 runs (2 to 7 atoms): 11 to 118 s each on 4 vCPUs (AMD EPYC).", "def2-TZVPD single points in PySCF, in four functionals in SMD water, and in ωB97M-V also in C-PCM and a vacuum, 5 runs (2 to 21 atoms): 11 to 374 s each on 4 vCPUs (AMD EPYC)."]}